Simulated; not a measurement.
{"formula": "Ca2Ag3Ga4Sn", "space_group": "P-4m2", "property": "orbital make-up of the electronic states", "method": {"name": "r²SCAN, with Löwdin's projections of the states", "program": "our DFT code", "known_error": "In our tests on 61 crystals, our DFT code and VASP agreed within 0.05 eV on a centre and 1 point on a share nine times in ten, but another choice of orbitals often changes a share by 10 to 60% of itself, and typically moves a centre by 0.1 eV, or by 0.3 for an early metal's d and 0.7 for a metal's p."}, "notes": ["Our DFT code projects the states on free atoms' orbitals, made orthogonal by Löwdin's method, and our own script averages over energy, so counts and shares are approximate.", "A shell's centre is the mean energy of the middle 80% of its filled states, over all its element's atoms, and its marks are the means around their 10% and 90% points. Its count includes its share of the bonds, so a formally empty shell has one too.", "Energies are from the Fermi level, and states are counted down to −12 eV, or −17 for Ga 4s, Ga 4p, Sn 5s and Sn 5p. A shell may have gaps between its marks, so its centre is a mean and needn't be a level. Weight in a distant band can pull a mark far out, and the centre too.", "Densities of states are of both spins, and are converged to about 5%, except beside narrow peaks and in dips. Those at the Fermi level are averaged over about 0.1 eV, so beside a steep edge they take in its tail.", "The rest of the states lies in shells that aren't named, such as most elements' outer s, or in no orbital, as between the atoms. Most metals' empty p shells aren't projected on, so their neighbours' counts and shares take in part of that weight.", "The empty d shell of Ca is projected on for the shares, and not for the counts.", "The d shell of Ca is wide enough to take in part of the neighbours' states, so its weight at the Fermi level can be too high.", "These states are calculated without spin–orbit coupling, which would split Sn 5p.", "The remaining notes are on the crystal's structure and ground state.", "r²SCAN puts grey tin, the reference for Sn, about 0.1 eV per atom too far below white tin, the metal (against the real difference in Mehl et al., arXiv:2010.07168). So a metal's formation energy can be about 0.1 eV too high for each Sn atom, as our fit to measured intermetallics also finds, with a wide scatter. That changes its energy above the hull only where elemental Sn is a competing phase."], "structure": {"cell": {"a": 4.269, "c": 11.615}, "sites": [["Ca", "2g", 0, 0.5, 0.257], ["Ag", "1a", 0, 0, 0], ["Ag", "2g", 0, 0.5, 0.6351], ["Ga", "1c", 0.5, 0.5, 0.5], ["Ga", "1d", 0, 0, 0.5], ["Ga", "2g", 0, 0.5, 0.8517], ["Sn", "1b", 0.5, 0.5, 0]], "relaxed_in": "r²SCAN", "starting_structure": "a calculated one from the Alexandria database"}, "values": {"filled_shells": {"Ag 4d": {"electrons_per_atom": 9.7, "centre_eV": -5.39, "lower_mark_eV": -6.2, "upper_mark_eV": -4.3}, "Ga 4s": {"electrons_per_atom": 1.4, "centre_eV": -6.23, "lower_mark_eV": -9.2, "upper_mark_eV": -1.7}, "Ga 4p": {"electrons_per_atom": 2.6, "centre_eV": -2.74, "lower_mark_eV": -6.9, "upper_mark_eV": -0.4}, "Sn 5s": {"electrons_per_atom": 1.3, "centre_eV": -7.91, "lower_mark_eV": -10.3, "upper_mark_eV": -2.9}, "Sn 5p": {"electrons_per_atom": 2.9, "centre_eV": -3.67, "lower_mark_eV": -7.7, "upper_mark_eV": -0.9}}, "states_at_the_fermi_level_per_eV_per_atom": 0.36, "mean_states_per_eV_per_atom_in_ranges_from_the_fermi_level": {"−1.5 to 0 eV": 0.41, "−0.3 to 0 eV": 0.39, "0 to 0.3 eV": 0.33, "0 to 1.5 eV": 0.27}, "shares_at_the_fermi_level_percent": {"Ga 4p": 54, "Ca 3d": 18, "Sn 5p": 6, "Ag 4d": 6, "Ga 4s": 5, "Sn 5s": 1, "the rest": 9}, "states_at_the_fermi_level_per_eV_per_atom_of_its_element": {"Ca 3d": 0.32, "Ag 4d": 0.071, "Ga 4s": 0.05, "Ga 4p": 0.49, "Sn 5s": 0.024, "Sn 5p": 0.23}}, "ground_state": {"method": "r²SCAN", "program": "our DFT code", "energy_above_hull_meV_per_atom": 67, "magnetic_order": "none"}, "notes_on_the_results": {"notes": ["Within 1.5 eV of the Fermi level the density of states, per eV and atom and averaged over about 0.1 eV, is highest (0.44) at −0.45 eV. Within 1.5 eV of the Fermi level it is lowest (0.19) at +0.85 eV."]}, "run_times": {"this_property": ["Our DFT code, r²SCAN single point with density of states, 2 runs (10 atoms, 192 k-points, 1,350-point k-mesh for the density of states): 25 to 31 s each on 16 vCPUs (AMD EPYC).", "Of these, the runs added for the analysis of the shells (methods run: r²SCAN) used 8.3 vCPU-minutes.", "Of these, the runs added for the analysis of the Fermi level (methods run: r²SCAN) used 6.7 vCPU-minutes.", "A calculation may also rest on runs that weren't added for it."]}}